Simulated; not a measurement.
{"material": "amorphous Al₀.₉Si₀.₁O₁.₅₅ on SiGe", "family": "amorphous insulators on silicon, germanium and other cubic channels", "design": {"channel": "SiGe", "host": "Al", "guest": "Si", "share": 0.1, "nitrogen": 0}, "what": "one cell of amorphous Al₀.₉Si₀.₁O₁.₅₅", "formula": "Al44O76Si5", "method": "Quenched from the melt with the learned potential PET-MAD, which also gave the vibrations, and relaxed with its cell in r²SCAN (our DFT code). The gap with vibrations is from one snapshot, so its difference from the gap at rest is noisy. A gap is at Γ. It passes over one filled level for every 20 anions, and up to as many empty ones that are spread over fewer than ten atoms. Our DFT code is version 0.2.0, and VASP is version 6.6.1, in our patched build r10. PET-MAD gives forces in two ways, as the gradient of its energy and by a quicker direct prediction, which needn't agree with it. This cell was quenched with the gradient, and the glasses in the method's own check against measurements with the direct forces. The optical permittivity is from r²SCAN in VASP.", "check_against_measurements": {"summary": "This method failed its check, against internal photoemission from one group on 12 channels and photoemission from seven groups on silicon. Between channels, a change in the insulator's conduction edge over the channel's valence edge was 0.68 eV off (root mean square), where 0.5 was allowed and predicting no change gives 0.70. A change of insulator was 0.69 eV off for electrons, against 0.64, and 0.87 for holes, against 0.92. Without silica, both were about twice as far off as predicting no change. Against internal photoemission, the conduction edges of insulators other than silica lay 0.5 eV too low on silicon, on average, and 0.5 eV too high on germanium. Barriers for holes were 0.7 eV too high on average, and Al₂O₃'s and HfO₂'s on silicon 0.9 to 2.3 eV too high. Nine of the alloy channels weren't compared, SiGe among them. The channel's gap, which the barrier for electrons subtracts, is unchecked, as are the density, the permittivity and the bonds.", "properties": {}}, "caveats": ["By our own rule, a cell is partly crystallised if its cations' strongest Bragg peak is over half a perfect crystal's. Glassy ones have 0.15 to 0.4 of it, and some lie between.", "The hybrid's gaps of these glasses can miss those of real films by about 2 eV either way. Silica's is 9.9 eV against a measured 8.9 (Afanas'ev and Stesmans, 2000)."], "quench_ps": 14.1, "partly_crystallised": false, "density_g_cm3": 2.954, "optical_permittivity_zz": 2.639, "gap_ev": {"r2scan": 4.526, "hse06": 5.613, "dielectric_dependent_pbe0": 7.676, "dielectric_dependent_pbe0_with_vibrations": 7.405}, "cations": {"Al": {"anions_around": 4.591, "median_bond_angstrom": 1.812}, "Si": {"anions_around": 4.0, "median_bond_angstrom": 1.618}}, "largest_force_left_ev_angstrom": 0.034, "structure_from_learned_potential": {"lattice_angstrom": [[11.257, 0.0, 0.0], [0.0, 11.257, 0.0], [0.0, 0.0, 11.257]], "sites_fractional": [["Al", 0.1155, 0.8254, 0.8177], ["O", 0.4883, 0.6664, 0.5915], ["O", 0.5633, 0.4474, 0.9132], ["O", 0.3426, 0.9541, 0.4149], ["Al", 0.5408, 0.6243, 0.7326], ["O", 0.0956, 0.3414, 0.3199], ["O", 0.8467, 0.5067, 0.8612], ["Al", 0.5917, 0.2262, 0.0287], ["O", 0.8166, 0.3676, 0.6414], ["Si", 0.8281, 0.474, 0.35], ["Al", 0.6816, 0.7471, 0.0731], ["O", 0.1896, 0.5013, 0.8966], ["O", 0.9861, 0.5098, 0.6645], ["Al", 0.3706, 0.0396, 0.1545], ["O", 0.2465, 0.0836, 0.5798], ["Al", 0.718, 0.7727, 0.6171], ["O", 0.7871, 0.7365, 0.4703], ["O", 0.7529, 0.2811, 0.8764], ["O", 0.0459, 0.0665, 0.6744], ["O", 0.7726, 0.9531, 0.8484], ["O", 0.8263, 0.3323, 0.3087], ["Al", 0.4664, 0.4103, 0.3234], ["O", 0.4813, 0.7216, 0.3634], ["Si", 0.4112, 0.6462, 0.4714], ["O", 0.5201, 0.0759, 0.3987], ["Al", 0.6357, 0.8822, 0.8631], ["O", 0.7035, 0.5391, 0.3591], ["O", 0.6542, 0.3472, 0.1041], ["Al", 0.2139, 0.0588, 0.7268], ["O", 0.1211, 0.1276, 0.3927], ["Al", 0.2854, 0.1671, 0.9242], ["Al", 0.6349, 0.1726, 0.3474], ["O", 0.4187, 0.5079, 0.4365], ["Al", 0.6284, 0.016, 0.5248], ["Al", 0.2076, 0.985, 0.3277], ["O", 0.1236, 0.8585, 0.3742], ["Al", 0.4001, 0.661, 0.9862], ["Al", 0.8878, 0.3598, 0.9006], ["O", 0.9127, 0.5101, 0.2338], ["O", 0.6842, 0.7491, 0.2327], ["Al", 0.9023, 0.6457, 0.5245], ["Al", 0.9832, 0.3524, 0.6326], ["Al", 0.2962, 0.4031, 0.1112], ["O", 0.5543, 0.6591, 0.0317], ["O", 0.1381, 0.2981, 0.6148], ["Al", 0.6063, 0.0122, 0.1149], ["O", 0.1539, 0.1408, 0.8547], ["Al", 0.0103, 0.1519, 0.807], ["O", 0.1623, 0.6866, 0.761], ["Al", 0.238, 0.2512, 0.3382], ["O", 0.4095, 0.6243, 0.8252], ["O", 0.7052, 0.071, 0.2341], ["O", 0.1535, 0.469, 0.123], ["O", 0.0521, 0.6977, 0.5272], ["Si", 0.1408, 0.5675, 0.0126], ["O", 0.7173, 0.143, 0.4867], ["Al", 0.1059, 0.604, 0.6429], ["O", 0.4994, 0.0534, 0.612], ["Al", 0.7837, 0.1178, 0.8858], ["O", 0.278, 0.703, 0.4755], ["O", 0.9676, 0.8694, 0.784], ["O", 0.361, 0.8176, 0.9715], ["Al", 0.809, 0.5133, 0.7087], ["O", 0.2428, 0.917, 0.7863], ["Al", 0.9159, 0.9059, 0.9578], ["O", 0.9331, 0.0778, 0.9181], ["Al", 0.8054, 0.3953, 0.1426], ["Al", 0.069, 0.4877, 0.2594], ["O", 0.331, 0.3592, 0.2537], ["O", 0.1232, 0.6185, 0.3206], ["O", 0.6843, 0.1049, 0.0032], ["O", 0.2365, 0.6714, 0.0527], ["O", 0.3898, 0.4974, 0.0274], ["O", 0.9101, 0.5061, 0.46], ["O", 0.2334, 0.5162, 0.6254], ["O", 0.0873, 0.8557, 0.9727], ["O", 0.8651, 0.9496, 0.1012], ["O", 0.3522, 0.1251, 0.7853], ["O", 0.4992, 0.1367, 0.1179], ["O", 0.4882, 0.9354, 0.2016], ["O", 0.9828, 0.303, 0.7911], ["Si", 0.149, 0.7256, 0.4116], ["Al", 0.5886, 0.4995, 0.0643], ["O", 0.0097, 0.6145, 0.0141], ["Al", 0.5955, 0.6298, 0.294], ["Al", 0.8608, 0.6041, 0.984], ["Al", 0.4167, 0.3831, 0.9031], ["O", 0.9563, 0.2362, 0.513], ["O", 0.5186, 0.9815, 0.8322], ["O", 0.9157, 0.3526, 0.048], ["Al", 0.7566, 0.2249, 0.6154], ["Al", 0.4794, 0.904, 0.3536], ["O", 0.828, 0.126, 0.72], ["O", 0.3304, 0.2663, 0.4784], ["O", 0.7471, 0.5461, 0.0809], ["O", 0.822, 0.6618, 0.6612], ["O", 0.6182, 0.8852, 0.4346], ["O", 0.6221, 0.8817, 0.0206], ["O", 0.6262, 0.7607, 0.7551], ["O", 0.5137, 0.2436, 0.8877], ["O", 0.5232, 0.5176, 0.2147], ["Al", 0.5066, 0.1288, 0.7541], ["Al", 0.8665, 0.9707, 0.714], ["O", 0.2869, 0.1232, 0.2581], ["O", 0.8137, 0.7527, 0.9804], ["Al", 0.2195, 0.8326, 0.0591], ["O", 0.6133, 0.2393, 0.6921], ["Al", 0.9733, 0.2361, 0.3513], ["O", 0.6454, 0.5026, 0.7189], ["Al", 0.278, 0.5491, 0.7767], ["Al", 0.7456, 0.8303, 0.356], ["Al", 0.2816, 0.362, 0.607], ["Al", 0.6315, 0.3564, 0.8016], ["O", 0.3117, 0.2979, 0.9963], ["O", 0.2471, 0.921, 0.182], ["O", 0.3576, 0.3958, 0.7546], ["O", 0.9342, 0.1336, 0.2438], ["O", 0.7484, 0.9273, 0.6158], ["Al", 0.1007, 0.1531, 0.5472], ["O", 0.5735, 0.3084, 0.3469], ["Si", 0.8508, 0.0222, 0.2229], ["O", 0.8559, 0.9288, 0.3313], ["Al", 0.3719, 0.9441, 0.8807], ["Al", 0.386, 0.0911, 0.4978], ["O", 0.325, 0.0394, 0.9998]]}, "structure_after_r2scan": {"lattice_angstrom": [[10.971, 0.047, 0.099], [0.047, 11.187, -0.371], [0.099, -0.371, 11.662]], "sites_fractional": [["Al", 0.1117, 0.8256, 0.8122], ["O", 0.5216, 0.677, 0.5914], ["O", 0.5616, 0.452, 0.9098], ["O", 0.3443, 0.9731, 0.4104], ["Al", 0.539, 0.6182, 0.7419], ["O", 0.0978, 0.331, 0.3328], ["O", 0.8499, 0.5159, 0.8466], ["Al", 0.5855, 0.2338, 0.0279], ["O", 0.816, 0.3622, 0.6432], ["Si", 0.8172, 0.4405, 0.3576], ["Al", 0.6795, 0.7531, 0.0737], ["O", 0.1816, 0.5053, 0.9074], ["O", 0.9832, 0.5094, 0.6541], ["Al", 0.359, 0.0493, 0.1505], ["O", 0.2622, 0.1026, 0.5933], ["Al", 0.6799, 0.754, 0.6063], ["O", 0.7822, 0.7388, 0.4574], ["O", 0.7597, 0.2821, 0.8722], ["O", 0.0622, 0.0566, 0.6704], ["O", 0.7647, 0.9561, 0.8529], ["O", 0.8163, 0.2965, 0.367], ["Al", 0.4806, 0.4196, 0.3171], ["O", 0.4977, 0.7141, 0.3731], ["Si", 0.4299, 0.6474, 0.4745], ["O", 0.5284, 0.0984, 0.4086], ["Al", 0.6336, 0.8739, 0.8755], ["O", 0.6993, 0.5244, 0.358], ["O", 0.6558, 0.362, 0.0919], ["Al", 0.219, 0.0574, 0.7271], ["O", 0.1116, 0.1054, 0.4058], ["Al", 0.2723, 0.1674, 0.9304], ["Al", 0.6646, 0.1878, 0.362], ["O", 0.435, 0.5058, 0.4436], ["Al", 0.6291, 0.0143, 0.528], ["Al", 0.2038, 0.9826, 0.33], ["O", 0.1385, 0.8454, 0.3762], ["Al", 0.3915, 0.667, 0.9854], ["Al", 0.8943, 0.3685, 0.8812], ["O", 0.8972, 0.4556, 0.2345], ["O", 0.6926, 0.747, 0.2274], ["Al", 0.8949, 0.6456, 0.5099], ["Al", 0.9858, 0.3494, 0.6325], ["Al", 0.2978, 0.4098, 0.1163], ["O", 0.5457, 0.6693, 0.0329], ["O", 0.1395, 0.301, 0.6049], ["Al", 0.6076, 0.0281, 0.1173], ["O", 0.1484, 0.1481, 0.8485], ["Al", 0.0026, 0.1417, 0.7948], ["O", 0.1534, 0.679, 0.7632], ["Al", 0.2538, 0.2672, 0.3395], ["O", 0.4011, 0.6196, 0.8271], ["O", 0.7099, 0.0764, 0.2375], ["O", 0.1482, 0.4731, 0.1314], ["O", 0.0521, 0.696, 0.5289], ["Si", 0.1333, 0.5699, 0.0271], ["O", 0.7295, 0.1299, 0.495], ["Al", 0.1059, 0.6028, 0.6362], ["O", 0.4962, 0.0499, 0.6127], ["Al", 0.784, 0.121, 0.8915], ["O", 0.2883, 0.6978, 0.4861], ["O", 0.9611, 0.864, 0.776], ["O", 0.3516, 0.822, 0.9645], ["Al", 0.8045, 0.5135, 0.6994], ["O", 0.241, 0.9135, 0.7809], ["Al", 0.9144, 0.914, 0.9531], ["O", 0.9359, 0.0791, 0.9162], ["Al", 0.8069, 0.4204, 0.1087], ["Al", 0.0616, 0.4716, 0.2718], ["O", 0.3359, 0.3726, 0.2539], ["O", 0.1252, 0.6029, 0.3322], ["O", 0.6907, 0.1174, 0.0124], ["O", 0.2312, 0.6792, 0.059], ["O", 0.3893, 0.5021, 0.0312], ["O", 0.9164, 0.5042, 0.4414], ["O", 0.2398, 0.5146, 0.6304], ["O", 0.0809, 0.8592, 0.963], ["O", 0.8676, 0.9543, 0.0953], ["O", 0.3556, 0.1107, 0.8027], ["O", 0.4893, 0.1453, 0.108], ["O", 0.4842, 0.9557, 0.1994], ["O", 0.9869, 0.2973, 0.7773], ["Si", 0.1576, 0.7164, 0.4189], ["Al", 0.5775, 0.5105, 0.0582], ["O", 0.9999, 0.6228, 0.0324], ["Al", 0.6093, 0.6306, 0.293], ["Al", 0.8606, 0.616, 0.9687], ["Al", 0.4116, 0.3835, 0.9027], ["O", 0.9535, 0.2182, 0.5303], ["O", 0.5202, 0.9745, 0.8353], ["O", 0.926, 0.3755, 0.0216], ["Al", 0.7778, 0.2104, 0.6193], ["Al", 0.4884, 0.9501, 0.3456], ["O", 0.8395, 0.1095, 0.7221], ["O", 0.337, 0.2716, 0.4768], ["O", 0.7467, 0.5638, 0.0672], ["O", 0.8001, 0.6512, 0.6363], ["O", 0.6213, 0.9007, 0.4151], ["O", 0.6206, 0.8901, 0.0282], ["O", 0.6246, 0.7499, 0.7719], ["O", 0.5173, 0.2451, 0.8872], ["O", 0.5267, 0.525, 0.2106], ["Al", 0.511, 0.1173, 0.7574], ["Al", 0.8434, 0.9484, 0.7169], ["O", 0.2801, 0.1331, 0.2603], ["O", 0.8069, 0.7623, 0.9681], ["Al", 0.2103, 0.8424, 0.0539], ["O", 0.6244, 0.2221, 0.6987], ["Al", 0.9802, 0.2138, 0.371], ["O", 0.6381, 0.4918, 0.7188], ["Al", 0.2632, 0.5455, 0.7837], ["Al", 0.7529, 0.8336, 0.349], ["Al", 0.2851, 0.3594, 0.6101], ["Al", 0.6327, 0.3501, 0.8019], ["O", 0.3091, 0.3018, 0.999], ["O", 0.2358, 0.928, 0.1804], ["O", 0.3491, 0.388, 0.7597], ["O", 0.9457, 0.1325, 0.244], ["O", 0.7223, 0.9107, 0.6204], ["Al", 0.1073, 0.1449, 0.5543], ["O", 0.5787, 0.306, 0.3282], ["Si", 0.857, 0.0229, 0.2189], ["O", 0.8669, 0.927, 0.3164], ["Al", 0.366, 0.9483, 0.8796], ["Al", 0.3912, 0.1069, 0.5018], ["O", 0.3047, 0.0406, 0.0034]]}, "run_times": ["r²SCAN and HSE06 on the channel's crystal in our DFT code (8 atoms): 40 s on 16 vCPUs (AMD EPYC).", "melt and quench of the insulator on the channel with PET-MAD, 10 runs (247 atoms): 710 to 1,237 s each on 16 vCPUs (AMD EPYC, Intel Xeon).", "r²SCAN relaxation of the stack in our DFT code, 10 runs (247 atoms): 106 to 240 s each on 16 vCPUs (AMD EPYC).", "melt, quench and vibrations of the glass with PET-MAD, on its energy's gradient, 6 runs (125 atoms): 4,463 to 4,611 s each on 4 vCPUs (AMD EPYC).", "r²SCAN relaxation of the glass in our DFT code, 6 runs (125 atoms): 143 to 1,448 s each on 16 vCPUs (AMD EPYC, Intel Xeon).", "levels of the glass in our DFT code, once with HSE06 and twice with dielectric-dependent PBE0, 6 runs (125 atoms): 157 to 767 s each on 16 vCPUs (AMD EPYC, Intel Xeon)."]}